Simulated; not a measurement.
{"material": "MgS/Al₀.₁₈₇₅Ga₀.₈₁₂₅As on GaAs(110)", "family": "junctions between semiconductors of different families", "design": {"substrate": "GaAs", "face": "110", "first": "MgS", "second": "Al0.1875Ga0.8125As"}, "junction": "MgS/Al₀.₁₈₇₅Ga₀.₈₁₂₅As on GaAs(110)", "substrate": "GaAs", "face": "110", "method": "VASP. Each layer is strained to the substrate's lattice and relaxed in r²SCAN+rVV10. Its band edges are HSE06's, plus the shift that spin–orbit coupling gives the valence edge in r²SCAN. A superlattice of the two, relaxed in r²SCAN, lines them up. An alloy's conduction edge is the centre of its lowest unfolded valley. Its valence edge comes from the centre of its cell's three top levels, split again by the standard three-band formula, with its parents' calculated splitting under this strain and the cell's own strength of spin–orbit coupling.", "check_against_measurements": {"summary": "Against 14 measured junctions between families, the barrier for holes missed by 0.38 eV on average and by up to 0.75. Ten have germanium or its tin alloy as one side, six of them from one laboratory, and all ten steps came out too large in size. Only two join a III–V to a II–VI, and both came out about 0.2 eV too small. The other two, with silicon and copper chloride, came out 0.6 eV too small, and silicon-rich layers were left out of these rules after that was seen. Ten were measured on (001), where the offset depends on the interface's make-up, and all were calculated on (110). Barriers for electrons missed by 0.34 on average, their changes were no better than predicting none, and the gaps weren't scored.", "properties": {"barrier for holes": {"bar": "missed, with values 0.38 eV off on average against a bar of 0.34, though its error in a change is 0.17 where predicting no change has 0.49", "least_change_taken_as_resolved": "0.65 eV"}}, "failed": {"barrier for electrons": "an error in a change of 0.34 eV, against a bar of 0.17 and 0.33 for predicting no change"}}, "limits": "The atoms are at rest and the interfaces abrupt. Each layer is taken as coherent and uniform, whether or not it could be grown so. This method's gaps are mostly too small, by up to about 0.3 eV in cubic III–V compounds, 0.5 in cubic II–VI ones and 0.9 in ZnO, so it can close a narrow gap that is really open. Real interfaces between families mix and dope each other, which is left out. Against the centre of the top levels in cells of 256 atoms, in r²SCAN without spin–orbit coupling, an alloy's valence edge was mostly within 0.04 eV, but up to 0.12 too low in alloys of very unlike anions, whose highest, partly localised level lay up to 0.18 above it. The small cell also mixes the valleys, so the conduction edge can lie 0.3 eV above the cell's lowest level, and is then uncertain by about 0.1.", "definition": "A barrier is the step in energy that a carrier meets in passing from the first layer into the second, as the mean of the superlattice's two interfaces. For electrons it is the second layer's conduction edge less the first's, and for holes the first layer's valence edge less the second's.", "barriers_eV": {"HSE06": {"electrons": -0.337, "holes": -2.578}, "HSE06 with spin–orbit coupling": {"electrons": -0.337, "holes": -2.661}}, "alignment_as_calculated": "of type I, with both carriers in the second layer, though its smaller barrier is near enough to zero for the method's error to change the type", "first_layer": {"material": "MgS", "cell": "four atoms", "unstrained_a_by_Vegards_law_A": 5.647, "mean_strain_in_plane_percent": 0.07, "strain_along_growth_axis_percent": -0.15, "mean_tensile_stress_in_plane_GPa": -0.1, "mean_bond_lengths_A": {"Mg–S": 2.445}, "band_gap_eV": {"HSE06": 4.554, "HSE06 with spin–orbit coupling": 4.532}, "HSE06_valleys_above_conduction_edge_eV": {"Γ": [0.0], "X": [0.29, 0.29, 0.29], "Δ": [0.49, 0.49, 0.5], "L": [1.71, 1.71, 1.72, 1.72]}, "r2SCAN_splitting_of_top_two_valence_bands_eV": 0.009, "structure_before_relaxing": {"cell_A": [[3.996, 0.0, 0.0], [0.0, 5.651, 0.0], [0.0, 0.0, 3.991]], "symbols": ["Mg", "S", "Mg", "S"], "positions_A": [[0.0, 0.0, 0.998], [0.0, 1.413, 2.994], [1.998, 2.826, 2.994], [1.998, 4.238, 0.998]]}, "structure_after_relaxing": {"cell_A": [[3.996, 0.0, 0.0], [0.0, 5.651, 0.0], [0.0, 0.0, 3.987]], "symbols": ["Mg", "S", "Mg", "S"], "positions_A": [[-0.0, -0.001, 0.997], [0.0, 1.414, 2.99], [1.998, 2.824, 2.99], [1.998, 4.239, 0.997]]}}, "second_layer": {"material": "Al0.1875Ga0.8125As", "cell": "one special quasirandom structure of 32 atoms", "unstrained_a_by_Vegards_law_A": 5.654, "mean_strain_in_plane_percent": -0.05, "strain_along_growth_axis_percent": 0.03, "mean_tensile_stress_in_plane_GPa": -0.1, "mean_bond_lengths_A": {"Al–As": 2.447, "Ga–As": 2.448}, "band_gap_eV": {"HSE06": 1.64, "HSE06 with spin–orbit coupling": 1.534}, "HSE06_valleys_above_conduction_edge_eV": {"Γ": [0.0], "L": [0.28, 0.28, 0.28, 0.28], "Δ": [0.42, 0.42, 0.41], "X": [0.42, 0.42, 0.41]}, "splitting_of_top_two_valence_bands_from_its_parents_under_this_strain_eV": 0.004, "small_cells_own_highest_level_above_the_valence_edge_eV": 0.001, "structure_before_relaxing": {"cell_A": [[7.992, 0.0, 0.0], [0.0, 11.302, 0.0], [0.0, 0.0, 7.999]], "symbols": ["Al", "As", "Ga", "As", "Ga", "As", "Ga", "As", "Al", "As", "Ga", "As", "Ga", "As", "Ga", "As", "Ga", "As", "Ga", "As", "Ga", "As", "Ga", "As", "Al", "As", "Ga", "As", "Ga", "As", "Ga", "As"], "positions_A": [[0.0, 0.0, 1.0], [0.0, 1.413, 2.999], [1.998, 2.826, 2.999], [1.998, 4.238, 1.0], [0.0, 0.0, 4.999], [0.0, 1.413, 6.999], [1.998, 2.826, 6.999], [1.998, 4.238, 4.999], [0.0, 5.651, 1.0], [0.0, 7.064, 2.999], [1.998, 8.476, 2.999], [1.998, 9.889, 1.0], [0.0, 5.651, 4.999], [0.0, 7.064, 6.999], [1.998, 8.476, 6.999], [1.998, 9.889, 4.999], [3.996, 0.0, 1.0], [3.996, 1.413, 2.999], [5.994, 2.826, 2.999], [5.994, 4.238, 1.0], [3.996, 0.0, 4.999], [3.996, 1.413, 6.999], [5.994, 2.826, 6.999], [5.994, 4.238, 4.999], [3.996, 5.651, 1.0], [3.996, 7.064, 2.999], [5.994, 8.476, 2.999], [5.994, 9.889, 1.0], [3.996, 5.651, 4.999], [3.996, 7.064, 6.999], [5.994, 8.476, 6.999], [5.994, 9.889, 4.999]]}, "structure_after_relaxing": {"cell_A": [[7.992, 0.0, 0.0], [0.0, 11.302, 0.0], [0.0, 0.0, 7.998]], "symbols": ["Al", "As", "Ga", "As", "Ga", "As", "Ga", "As", "Al", "As", "Ga", "As", "Ga", "As", "Ga", "As", "Ga", "As", "Ga", "As", "Ga", "As", "Ga", "As", "Al", "As", "Ga", "As", "Ga", "As", "Ga", "As"], "positions_A": [[0.0, 0.0, 1.0], [0.0, 1.411, 2.999], [1.998, 2.825, 3.002], [1.998, 4.238, 1.0], [-0.0, 0.004, 4.999], [-0.0, 1.411, 6.999], [1.998, 2.825, 6.995], [1.999, 4.241, 4.999], [0.0, 5.646, 1.0], [-0.0, 7.063, 2.997], [2.0, 8.478, 3.004], [1.996, 9.888, 1.0], [0.0, 5.656, 4.999], [0.0, 7.063, 7.001], [2.0, 8.478, 6.994], [1.998, 9.893, 4.999], [3.996, -0.004, 1.0], [3.996, 1.41, 3.0], [5.994, 2.825, 3.002], [5.994, 4.238, 1.0], [3.996, 0.0, 4.999], [3.996, 1.41, 6.997], [5.994, 2.825, 6.995], [5.992, 4.241, 4.999], [3.996, 5.646, 1.0], [3.996, 7.061, 2.998], [5.992, 8.478, 3.004], [5.996, 9.888, 1.0], [3.996, 5.656, 4.999], [3.996, 7.061, 7.0], [5.992, 8.478, 6.994], [5.994, 9.893, 4.999]]}}, "superlattice_before_relaxing": {"cell_A": [[7.992, 0.0, 0.0], [0.0, 11.302, 0.0], [0.0, 0.0, 31.944]], "symbols": ["Mg", "S", "Mg", "S", "Mg", "S", "Mg", "S", "Mg", "S", "Mg", "S", "Mg", "S", "Mg", "S", "Mg", "S", "Mg", "S", "Mg", "S", "Mg", "S", "Mg", "S", "Mg", "S", "Mg", "S", "Mg", "S", "Mg", "S", "Mg", "S", "Mg", "S", "Mg", "S", "Mg", "S", "Mg", "S", "Mg", "S", "Mg", "S", "Mg", "S", "Mg", "S", "Mg", "S", "Mg", "S", "Mg", "S", "Mg", "S", "Mg", "S", "Mg", "S", "Al", "As", "Ga", "As", "Ga", "As", "Ga", "As", "Al", "As", "Ga", "As", "Ga", "As", "Ga", "As", "Ga", "As", "Ga", "As", "Ga", "As", "Ga", "As", "Al", "As", "Ga", "As", "Ga", "As", "Ga", "As", "Al", "As", "Ga", "As", "Ga", "As", "Ga", "As", "Al", "As", "Ga", "As", "Ga", "As", "Ga", "As", "Ga", "As", "Ga", "As", "Ga", "As", "Ga", "As", "Al", "As", "Ga", "As", "Ga", "As", "Ga", "As"], "positions_A": [[0.0, 11.301, 0.997], [0.0, 1.414, 2.99], [1.998, 2.824, 2.99], [1.998, 4.239, 0.997], [0.0, 11.301, 4.984], [0.0, 1.414, 6.977], [1.998, 2.824, 6.977], [1.998, 4.239, 4.984], [0.0, 11.301, 8.971], [0.0, 1.414, 10.964], [1.998, 2.824, 10.964], [1.998, 4.239, 8.971], [0.0, 11.301, 12.958], [0.0, 1.414, 14.951], [1.998, 2.824, 14.951], [1.998, 4.239, 12.958], [0.0, 5.65, 0.997], [0.0, 7.065, 2.99], [1.998, 8.475, 2.99], [1.998, 9.89, 0.997], [0.0, 5.65, 4.984], [0.0, 7.065, 6.977], [1.998, 8.475, 6.977], [1.998, 9.89, 4.984], [0.0, 5.65, 8.971], [0.0, 7.065, 10.964], [1.998, 8.475, 10.964], [1.998, 9.89, 8.971], [0.0, 5.65, 12.958], [0.0, 7.065, 14.951], [1.998, 8.475, 14.951], [1.998, 9.89, 12.958], [3.996, 11.301, 0.997], [3.996, 1.414, 2.99], [5.994, 2.824, 2.99], [5.994, 4.239, 0.997], [3.996, 11.301, 4.984], [3.996, 1.414, 6.977], [5.994, 2.824, 6.977], [5.994, 4.239, 4.984], [3.996, 11.301, 8.971], [3.996, 1.414, 10.964], [5.994, 2.824, 10.964], [5.994, 4.239, 8.971], [3.996, 11.301, 12.958], [3.996, 1.414, 14.951], [5.994, 2.824, 14.951], [5.994, 4.239, 12.958], [3.996, 5.65, 0.997], [3.996, 7.065, 2.99], [5.994, 8.475, 2.99], [5.994, 9.89, 0.997], [3.996, 5.65, 4.984], [3.996, 7.065, 6.977], [5.994, 8.475, 6.977], [5.994, 9.89, 4.984], [3.996, 5.65, 8.971], [3.996, 7.065, 10.964], [5.994, 8.475, 10.964], [5.994, 9.89, 8.971], [3.996, 5.65, 12.958], [3.996, 7.065, 14.951], [5.994, 8.475, 14.951], [5.994, 9.89, 12.958], [7.992, 0.0, 16.948], [7.992, 1.411, 18.947], [1.998, 2.825, 18.95], [1.998, 4.238, 16.948], [7.992, 0.004, 20.947], [7.992, 1.411, 22.947], [1.998, 2.825, 22.943], [1.999, 4.241, 20.947], [7.992, 5.646, 16.948], [7.992, 7.063, 18.945], [2.0, 8.478, 18.952], [1.996, 9.888, 16.948], [7.992, 5.656, 20.947], [7.992, 7.063, 22.949], [2.0, 8.478, 22.941], [1.998, 9.893, 20.947], [3.996, 11.298, 16.948], [3.996, 1.41, 18.948], [5.994, 2.825, 18.95], [5.994, 4.238, 16.948], [3.996, 0.0, 20.947], [3.996, 1.41, 22.945], [5.994, 2.825, 22.943], [5.992, 4.241, 20.947], [3.996, 5.646, 16.948], [3.996, 7.061, 18.946], [5.992, 8.478, 18.952], [5.996, 9.888, 16.948], [3.996, 5.656, 20.947], [3.996, 7.061, 22.947], [5.992, 8.478, 22.941], [5.994, 9.893, 20.947], [7.992, 0.0, 24.946], [7.992, 1.411, 26.945], [1.998, 2.825, 26.948], [1.998, 4.238, 24.946], [7.992, 0.004, 28.945], [7.992, 1.411, 30.945], [1.998, 2.825, 30.941], [1.999, 4.241, 28.945], [7.992, 5.646, 24.946], [7.992, 7.063, 26.943], [2.0, 8.478, 26.95], [1.996, 9.888, 24.946], [7.992, 5.656, 28.945], [7.992, 7.063, 30.947], [2.0, 8.478, 30.94], [1.998, 9.893, 28.945], [3.996, 11.298, 24.946], [3.996, 1.41, 26.946], [5.994, 2.825, 26.948], [5.994, 4.238, 24.946], [3.996, 0.0, 28.945], [3.996, 1.41, 30.943], [5.994, 2.825, 30.941], [5.992, 4.241, 28.945], [3.996, 5.646, 24.946], [3.996, 7.061, 26.944], [5.992, 8.478, 26.95], [5.996, 9.888, 24.946], [3.996, 5.656, 28.945], [3.996, 7.061, 30.945], [5.992, 8.478, 30.94], [5.994, 9.893, 28.945]]}, "superlattice_after_relaxing": {"cell_A": [[7.992, 0.0, 0.0], [0.0, 11.302, 0.0], [0.0, 0.0, 31.944]], "symbols": ["Mg", "S", "Mg", "S", "Mg", "S", "Mg", "S", "Mg", "S", "Mg", "S", "Mg", "S", "Mg", "S", "Mg", "S", "Mg", "S", "Mg", "S", "Mg", "S", "Mg", "S", "Mg", "S", "Mg", "S", "Mg", "S", "Mg", "S", "Mg", "S", "Mg", "S", "Mg", "S", "Mg", "S", "Mg", "S", "Mg", "S", "Mg", "S", "Mg", "S", "Mg", "S", "Mg", "S", "Mg", "S", "Mg", "S", "Mg", "S", "Mg", "S", "Mg", "S", "Al", "As", "Ga", "As", "Ga", "As", "Ga", "As", "Al", "As", "Ga", "As", "Ga", "As", "Ga", "As", "Ga", "As", "Ga", "As", "Ga", "As", "Ga", "As", "Al", "As", "Ga", "As", "Ga", "As", "Ga", "As", "Al", "As", "Ga", "As", "Ga", "As", "Ga", "As", "Al", "As", "Ga", "As", "Ga", "As", "Ga", "As", "Ga", "As", "Ga", "As", "Ga", "As", "Ga", "As", "Al", "As", "Ga", "As", "Ga", "As", "Ga", "As"], "positions_A": [[-0.0, 11.187, 1.028], [-0.0, 1.267, 3.042], [1.998, 2.666, 2.984], [1.998, 4.109, 0.991], [-0.0, 11.15, 5.016], [0.0, 1.271, 7.0], [1.998, 2.68, 6.972], [1.998, 4.091, 4.978], [0.0, 11.155, 8.985], [0.0, 1.261, 10.985], [1.998, 2.669, 10.941], [1.998, 4.095, 8.962], [0.0, 11.132, 12.969], [0.0, 1.282, 14.97], [2.008, 2.72, 14.947], [1.996, 4.086, 12.919], [-0.0, 5.536, 1.028], [-0.0, 6.918, 3.042], [1.998, 8.316, 2.984], [1.998, 9.76, 0.991], [-0.0, 5.499, 5.015], [0.0, 6.922, 7.0], [1.998, 8.33, 6.971], [1.998, 9.742, 4.978], [0.0, 5.503, 8.984], [0.0, 6.913, 10.983], [1.998, 8.321, 10.94], [1.998, 9.746, 8.961], [0.0, 5.481, 12.965], [0.0, 6.93, 14.968], [2.001, 8.375, 14.942], [1.999, 9.737, 12.918], [3.996, 11.188, 1.027], [3.996, 1.268, 3.041], [5.994, 2.666, 2.984], [5.994, 4.109, 0.991], [3.996, 11.15, 5.014], [3.996, 1.272, 6.998], [5.994, 2.68, 6.972], [5.994, 4.091, 4.978], [3.996, 11.154, 8.982], [3.996, 1.261, 10.979], [5.993, 2.669, 10.941], [5.994, 4.095, 8.962], [3.996, 11.14, 12.97], [3.996, 1.281, 14.958], [5.983, 2.72, 14.947], [5.995, 4.086, 12.919], [3.996, 5.536, 1.028], [3.996, 6.918, 3.042], [5.994, 8.316, 2.984], [5.994, 9.76, 0.991], [3.996, 5.499, 5.016], [3.996, 6.922, 7.0], [5.994, 8.33, 6.971], [5.994, 9.742, 4.978], [3.996, 5.503, 8.984], [3.996, 6.912, 10.983], [5.994, 8.321, 10.94], [5.994, 9.746, 8.961], [3.996, 5.478, 12.963], [3.996, 6.926, 14.966], [5.991, 8.375, 14.942], [5.993, 9.737, 12.918], [7.992, 0.093, 16.972], [7.992, 1.578, 18.917], [1.995, 3.001, 18.946], [1.998, 4.359, 16.925], [7.992, 0.161, 20.923], [7.992, 1.567, 22.93], [1.998, 2.982, 22.946], [2.0, 4.397, 20.952], [7.992, 5.731, 16.968], [7.992, 7.223, 18.913], [1.997, 8.645, 18.954], [1.986, 10.0, 16.93], [7.992, 5.811, 20.923], [7.992, 7.217, 22.931], [1.999, 8.633, 22.946], [1.997, 10.048, 20.953], [3.996, 11.355, 17.02], [3.996, 1.583, 18.928], [5.997, 3.001, 18.946], [5.994, 4.359, 16.925], [3.996, 0.157, 20.929], [3.996, 1.568, 22.931], [5.994, 2.982, 22.946], [5.992, 4.397, 20.952], [3.996, 5.731, 16.97], [3.996, 7.227, 18.913], [5.995, 8.645, 18.954], [6.006, 10.0, 16.93], [3.996, 5.814, 20.922], [3.996, 7.217, 22.931], [5.992, 8.633, 22.946], [5.994, 10.048, 20.953], [7.992, 0.156, 24.932], [7.992, 1.568, 26.93], [1.998, 2.983, 26.959], [1.998, 4.395, 24.952], [7.992, 0.179, 28.939], [7.992, 1.513, 30.973], [1.998, 2.888, 30.871], [1.998, 4.41, 28.959], [7.992, 5.803, 24.931], [7.992, 7.22, 26.928], [2.0, 8.636, 26.961], [1.996, 10.044, 24.953], [7.992, 5.831, 28.937], [7.992, 7.163, 30.972], [1.998, 8.538, 30.872], [1.998, 10.061, 28.96], [3.996, 11.455, 24.931], [3.996, 1.567, 26.931], [5.994, 2.983, 26.959], [5.994, 4.395, 24.952], [3.996, 0.176, 28.938], [3.996, 1.513, 30.97], [5.994, 2.888, 30.871], [5.994, 4.41, 28.959], [3.996, 5.803, 24.931], [3.996, 7.218, 26.93], [5.992, 8.636, 26.961], [5.996, 10.044, 24.953], [3.996, 5.83, 28.939], [3.996, 7.164, 30.973], [5.994, 8.538, 30.872], [5.994, 10.061, 28.96]]}, "run_times": ["r²SCAN+rVV10 relaxation of a strained layer in VASP, 2 runs (4 to 32 atoms): 64 to 875 s each on 16 vCPUs (Intel Xeon).", "r²SCAN and HSE06 levels of a strained layer in VASP, 2 runs (4 to 32 atoms): 69 to 1,206 s each on 16 vCPUs (AMD EPYC, Intel Xeon).", "r²SCAN levels of a strained layer, without and with spin–orbit coupling, in VASP, 2 runs (4 to 32 atoms): 46 to 598 s each on 16 vCPUs (AMD EPYC, Intel Xeon).", "r²SCAN relaxation of the superlattice in VASP (128 atoms): 2,952 s on 60 vCPUs (AMD EPYC)."]}